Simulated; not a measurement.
{"formula": "PtSc6Se5", "space_group": "C2/m", "property": "optical response and colour of a metal", "method": {"name": "r²SCAN", "program": "dft", "known_error": "In our tests on 21 metals, its reflectance near 633 nm missed the measured one by 4 percentage points in the median, but by 19 to 28 in copper, TiN and AuAl₂, and in an earlier test by 38 in VN."}, "notes": ["The spectrum is that of independent particles, without local fields or spin–orbit coupling. The free electrons' damping isn't calculated, but taken as 0.1 eV. The transitions between bands are smeared by 0.1 eV, and their lifetimes, which would smooth peaks and dips, are left out.", "A reflectance is a flat surface's at normal incidence, and the colour is that of its mirror reflection in daylight. They and ε are means over polarisations. The film is free-standing and has that mean ε, and the sunlight is AM1.5G. The sphere is far smaller than the wavelength, and a value for a range is a mean over photon energy. The dip is the lowest clear local minimum from 390 to 750 nm, and its place is only rough."], "structure": {"cell": {"a": 6.741, "b": 11.674, "c": 6.734, "beta": 109.53}, "sites": [["Pt", "2a", 0, 0, 0], ["Sc", "4i", 0.2358, 0, 0.7602], ["Sc", "8j", 0.2356, 0.1578, 0.2366], ["Se", "2d", 0, 0.5, 0.5], ["Se", "4g", 0, 0.3343, 0], ["Se", "4h", 0, 0.1738, 0.5]], "relaxed_in": "r²SCAN", "starting_structure": "a calculated one from the Alexandria database"}, "values": {"unscreened_plasma_energy_of_free_electrons_eV": null, "polarisation_of_plasmon_and_onset": "none, as they are those of the mean ε", "lowest_plasmon_eV": null, "interband_onset_eV": null, "reflectance_percent": {"450 nm": 25, "550 nm": 32, "633 nm": 37, "650 nm": 39}, "permittivity_at_633_nm": {"ε1": 0.52, "ε2": 8.1}, "dip_in_reflectance": {"wavelength_nm": 400, "reflectance_percent": 15}, "interband_ε2": {"0.5 eV": 35, "0.75 eV": 29, "1 eV": 21, "1.25 eV": 19, "1.5 eV": 15, "2 eV": 7.8, "3 eV": 3.0, "5 eV": 9.5}, "colour_CIELAB": {"L*": 64, "a*": -1, "b*": 11, "C*": 11}, "sunlight_absorbed_by_an_opaque_piece_percent": 58, "daylight_through_a_10_nm_film_percent": 50, "width_of_hyperbolic_range_eV": 0.0, "absorption_of_a_small_sphere_in_water_um2_per_um3": {"400 to 700 nm": 22, "700 to 1350 nm": 8.6}, "mean_interband_ε2_from_800_to_2500_nm": 23}, "ground_state": {"method": "r²SCAN", "program": "dft", "energy_above_hull_meV_per_atom": 2, "magnetic_order": "none"}, "notes_on_the_results": {"notes": ["In this method it is a semimetal, whose few free carriers depend on how the Fermi level is smeared. Their plasma energy comes out about 1.4 eV (1.5 nearly perpendicular to the bc plane, 1.4 along b and 1.3 at 5° from c), which is too rough to count as a value, and the plasmon gets none either.", "Up to 8 eV, the mean ε₂ of the transitions between bands has a local peak of 11 at 4.5 eV. It is already over 1 at 0.3 eV, the lowest energy that is looked at, so no onset is given.", "At 633 nm, by axis, ε is −0.66 + 8.8i perpendicular to the ab plane, 0.86 + 7.5i along a and 1.4 + 8.1i along b. Depending on the polarisation, the reflectance runs from 35 to 42%, a contrast of 7 points.", "Between 0.5 and 5 eV, a small sphere of it in water absorbs with its most prominent peak at 2.72 eV, where its cross-section for each volume is 31 μm² per μm³ and ε is 0.55 + 4.8i for the polarisation that absorbs most. By 5 eV that cross-section has risen further, to 38. The sphere's plasmon needs ε₁ near −3.5 and a small ε₂.", "From 1.33 eV to 1.75 eV, ε₁ is negative for one polarisation and positive for another, and that is the widest of several such stretches. But to count as hyperbolic it has to be larger in size than ε₂ in both, and no such range is 0.05 eV wide. Within that stretch it comes nearest at 1.44 eV, where ε is −3.0 + 17i at 29° from a and 3.2 + 19i at 49° from c."]}, "run_times": {"this_property": ["r²SCAN single point with independent-particle optics (12 atoms, 294 k-points, 190 bands, k·p interpolation between the k-points): 1.8 min on 16 vCPUs (Intel Xeon)."]}}